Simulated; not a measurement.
{"formula": "CaZrSi2O7", "space_group": "C2", "property": "relaxed structure and formation energy", "method": {"name": "r²SCAN", "program": "dft", "known_error": "On oxides and halides in our tests, it missed measured formation enthalpies by 0.07 eV per atom and volumes by 1% on average. Its competing phases and elements may have used one too. Put on one zero, their energies agreed within 0.13 meV per atom in nine of ten, but about one magnetic run in fifty ended in another state."}, "notes": ["A learned potential took the relaxation's first steps, and DFT finished it. No distortion of lower symmetry was looked for, except any that an order of spins or orbitals brings, so the crystal may be unstable against one.", "The hull is built from a list of measured and predicted phases of these elements, in the same method. Most of those were relaxed by a learned potential and then loosely by DFT, which in a few left the potential's cell as it was.", "In our tests the cohesive energies of 22 transition metals missed by 0.4 eV per atom on average, and a compound carries its elements' errors in proportion.", "A label such as O1 counts that element's sites, in the structure's order.", "The formation energy is relative to fcc Ca, ω-Zr (lower in r²SCAN than its usual form), diamond Si and O₂ molecules.", "Our list of phases has no other structure of this formula, so none was compared.", "The gap in r²SCAN is typically 20 to 30% too narrow, by our tests."], "structure": {"cell": {"a": 6.855, "b": 8.675, "c": 4.69, "beta": 101.52}, "sites": [["Ca", "2a", 0, 0, 0], ["Zr", "2a", 0, 0.6084, 0], ["Si", "4c", 0.2132, 0.2858, 0.4186], ["O", "2b", 0, 0.2338, 0.5], ["O", "4c", 0.1247, 0.7929, 0.2802], ["O", "4c", 0.1909, 0.4469, 0.2366], ["O", "4c", 0.235, 0.6464, 0.7872]], "relaxed_in": "r²SCAN", "before_relaxation": {"source": "a measured one from the Crystallography Open Database", "space_group": "C2", "cell": {"a": 6.852, "b": 8.659, "c": 4.686, "beta": 101.69}, "sites": [["Ca", "2a", 0, 0, 0], ["Zr", "2a", 0, 0.6077, 0], ["Si", "4c", 0.2123, 0.2857, 0.4187], ["O", "2b", 0, 0.2324, 0.5], ["O", "4c", 0.1266, 0.7937, 0.2804], ["O", "4c", 0.1885, 0.4486, 0.2405], ["O", "4c", 0.236, 0.6476, 0.7897]]}}, "values": {"formation_energy_eV_per_atom": -3.347, "energy_above_hull_meV_per_atom": 9, "cohesive_energy_eV_per_atom": 6.71, "band_gap_eV": 5.37, "gap_is_direct": false, "least_direct_gap_eV": 5.39, "density_g_per_cm3": 3.64, "volume_Å3_per_atom": 12.42, "magnetic_order": "none", "dimensions_of_bonding": 3, "is_polar": true, "nearest_neighbours_Å": {"Si–O": 1.61, "Zr–O": 2.08, "Ca–O": 2.28}, "neighbours": {"Ca": "8 O (4 at 2.28 to 2.29, 2 at 2.62 and 2 at 3.10 Å) [2 more O at 3.69 Å]", "Zr": "6 O (4 at 2.08 and 2 at 2.14 Å) [ZrO₆ octahedron, angles 81 to 108°]", "Si": "4 O (1 at 1.61, 2 at 1.63 and 1 at 1.65 Å) [SiO₄ tetrahedron, angles 104 to 114°]", "O1": "2 Si at 1.65 Å (148° apart) and 2 Ca at 3.10 Å", "O2 and O4": "1 Si at 1.61 to 1.63 Å, 1 Zr at 2.08 to 2.14 Å and 1 Ca at 2.28 to 2.29 Å", "O3": "1 Si at 1.63 Å, 1 Zr at 2.08 Å (Si–O–Zr 147°) and 1 Ca at 2.62 Å"}, "shortest_distances_of_other_pairs_Å": {"Si–Si": 3.16, "Ca–Si": 3.32, "Zr–Si": 3.4, "Ca–Zr": 3.4}, "lowest_mixture_of_other_formulas": [{"formula": "ZrSiO4", "space_group": "I4_1/amd", "share_of_atoms": 0.545, "formation_energy_eV_per_atom": -3.422, "structure_is_from": "the Materials Project"}, {"formula": "CaSiO3", "space_group": "P-1", "share_of_atoms": 0.455, "formation_energy_eV_per_atom": -3.277, "structure_is_from": "the Materials Project"}], "energy_above_that_mixture_meV_per_atom": 9}, "measured": ["Measured at an unlisted temperature: a = 6.852 Å, b = 8.659 Å, c = 4.686 Å and β = 101.69° (Roelofsen-Ahl and Peterson, The Canadian Mineralogist 27, 703, 1989; COD 9004208). The relaxed volume is 0.4% larger. In the measured cell, the relaxed fractional coordinates put every atom within 0.03 Å of its measured place.", "Measured: density 3.624 g/cm³ (gittinsite, calculated from cell, X-ray).", "Measured: density 3.62 g/cm³ (gittinsite, calculated from X-ray cell).", "Measured: volume 12.38 Å³/atom (diffraction)."], "notes_on_the_results": {"notes": ["Through its 8 O, Ca shares edges with 3 Zr and 2 Si, and corners with 2 Ca and 6 Si. Through its 6 O, Zr shares edges with 3 Ca, and corners with 6 Si. Through its 4 O, Si shares an edge with 1 Ca, and corners with 3 Ca, 3 Zr and 1 Si (Si–O–Si 148°).", "The relaxed crystal is itself among the listed phases, one from the Materials Project, and the Materials Project or the COD lists a sample in its space group.", "No moments survive from a start with parallel spins.", "The band gap is indirect, from Γ to the zone-boundary point k = (0, 1, 0). The least direct gap lies at Γ. Here k is in the reciprocal axes of the conventional cell."]}, "run_times": {"relaxation_and_ground_state": ["r²SCAN single point, 2 runs (11 atoms): 11 s (75 k-points, spin-polarised) and 18 s (288 k-points) on 4 vCPUs (AMD EPYC).", "r²SCAN relaxation (11 atoms, 75 k-points, 5 steps): 32 s on 4 vCPUs (Intel Xeon).", "r²SCAN single point with band energies, 2 runs (11 atoms, 75 k-points): 10 s (bands at 10 k-points) and 18 s (bands at 114 k-points) on 4 vCPUs (AMD EPYC).", "Together these used 5.9 vCPU-minutes."]}}